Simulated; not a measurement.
{"step": "SiCl2N(CH3)2* → N(CH3)2* + SiCl2*", "face": "CoSi(100)", "about": "Part of a network of reactions for the thermal atomic layer deposition of CoSi on itself. The slab was cut from the crystal at rev-vdW-DF2's lattice (a = 4.419 Å), and is 7.5 Å thick, with its lowest 50% of atoms held and Co and Si outermost. In rev-vdW-DF2 it had the lowest surface energy, by only 1 to 3%, of 29 endings of 6 low-index faces that aren't polar, each in its smallest cell, at chemical potentials midway between those of the film's equilibria with its two neighbouring solids. In rev-vdW-DF2's tests of this slab with Cl, CO and an adatom, a finer k-mesh than the energies' moved an energy of adsorption by up to 0.008 eV (0.5%), a wider cell (where the site was the same) by 0.005 eV (0.3%), and more held layers by 0.01 eV (0.7%), where the percentages are of those energies' mean size. The clean slab has no moment in rev-vdW-DF2, but r²SCAN+rVV10 has a magnetic state that is 20 meV an atom lower, which isn't used.", "method": "Plane-wave PAW DFT in our DFT code. rev-vdW-DF2 made the structures and vibrations, from starts that learned potentials proposed, and r²SCAN+rVV10, optB88-vdW and RPBE are single points on those structures. optB88-vdW is close kin to rev-vdW-DF2, so their agreement shows little, and RPBE has no dispersion, so it binds large fragments too weakly. A star marks what is adsorbed. Each fragment is alone in its cell on a clean face, where a film that grows is crowded and rough. Energies are electronic, with no zero-point energy unless they say so. The slab is Co48Si48, with its lowest 48 atoms held, in a cell of 1.17 nm² by 25 Å, with a dipole correction. Its k-mesh is 2×2 shifted for structures and 3×3 for energies, which are extrapolated from a Gaussian smearing of 0.2 eV. Each energy had a search for lower electronic states. rev-vdW-DF2's also tested for a magnet, and the other methods have spin only where it found one. Wavenumbers are with the slab held still, so by the reduced mass the stretch of a bond to one of its atoms is too low, by up to about half where that atom is much the lighter. Reactants and products are each at their lowest found, and apart, from runs that aren't among those timed here. Atoms count as bonded within 1.22 times the sum of their covalent radii plus 0.1 Å, and hollows of different stacking aren't told apart.", "search": "The learned potential PET-MAD began 18 scans and 40 guesses with the bonds half made, and refined the lowest, which it also tried at 24 other places. Another learned potential climbed from 32 copies of the lowest tops. DFT tried 2 of the lowest paths, and a lower one may exist. Moves between sites and conformers are taken to be faster than the step. One calculator jumped between all these structures, which is the likely cause of any warning on its trajectory's energy.", "known_errors": ["Against 15 barriers of small molecules on Ru, Rh, Ir and NiAl, derived from measurements (three are those of functionals that match molecular beams, one of them RPBE), the mean absolute error was 0.41 eV (46% of the mean size) in rev-vdW-DF2, 0.50 (55%) in r²SCAN+rVV10, 0.35 (39%) in optB88-vdW and 0.16 (18%) in RPBE. On average rev-vdW-DF2 put the 7 from the gas 0.56 eV (77%) too low, the 5 splittings on the surface 0.29 eV (31%) too low and the 3 recombinations 0.28 eV (22%) too high. In rev-vdW-DF2, 29 differences between them of over 0.2 eV (0.87 on average) were 58% off, and 86% had the right sign. So rev-vdW-DF2 missed our pass mark (0.2 eV and 25%, with differences under 50% off and 85% right in sign). RPBE met it. Trends between faces are barely tested. No measured case had a halogen, a precursor or a large ligand, or was on Mo or a silicide.", "A random 162 steps were searched again on PET-MAD alone, about three times as hard and from another seed. In rev-vdW-DF2 its top was over 0.1 eV lower (about 14% of a typical barrier) in 24, and that much higher in 11. Only 10 of the lower ones were converged saddles that lead to the products, and those were at most 0.5 eV lower.", "As a test of the program alone, VASP made r²SCAN+rVV10 single points on the same structures for 1099 steps of smaller fragments without spin. Its barriers differed from our DFT code's by a mean 0.004 eV (0.6% of their mean size), and by at most 0.03."], "outcome": "The top is a saddle that was converged on DFT's forces, with a negative curvature along its mode. DFT relaxations from its two sides gave the structures before and after it. Those could stop at 0.05 eV/Å, so either may be a shelf and no true minimum.", "top_above_the_reactants_eV": {"rev-vdW-DF2": 0.84, "r²SCAN+rVV10": 0.92, "optB88-vdW": 0.83, "RPBE": 0.8, "range": "0.12 eV, 14% of their mean size (0.09 eV without RPBE)"}, "reaction_energy_eV": {"rev-vdW-DF2": 0.47, "r²SCAN+rVV10": 0.43, "optB88-vdW": 0.57, "RPBE": 0.43, "range": "0.14 eV, 29% of their mean size (0.14 eV without RPBE)", "signs": "agree"}, "rates": {"about": "By transition-state theory, at kT/h over the highest in free energy of the top and the two sides, with no tunnelling, diffusion or count of equivalent paths. Where two fragments meet, a constant is per site, and is to be multiplied by both coverages. The adsorbate's atoms vibrate harmonically on a rigid slab, with imaginary modes and those under 50 cm⁻¹ raised to that, which understates the entropy of what is loosely bound.", "°C": [200, 300, 400], "forward": {"rev-vdW-DF2_zero_point_change_to_the_top_eV": -0.05, "rev-vdW-DF2_prefactor_over_the_top_at_300_°C_per_s": "2.7e+13", "log10_rate_constant_per_s": {"rev-vdW-DF2": [5.0, 6.5, 7.6], "r²SCAN+rVV10": [4.1, 5.8, 7.0], "optB88-vdW": [5.0, 6.6, 7.6], "RPBE": [5.4, 6.9, 7.9], "range": [1.3, 1.1, 0.9], "range_without_RPBE": [0.9, 0.8, 0.6]}}, "backward": {"rev-vdW-DF2_zero_point_change_to_the_top_eV": -0.01, "rev-vdW-DF2_prefactor_over_the_top_at_300_°C_per_s": "6.9e+12", "log10_rate_constant_per_s": {"rev-vdW-DF2": [9.0, 9.7, 10.2], "r²SCAN+rVV10": [7.7, 8.6, 9.2], "optB88-vdW": [10.2, 10.7, 11.0], "RPBE": [9.1, 9.7, 10.2], "range": [2.5, 2.1, 1.8], "range_without_RPBE": [2.5, 2.1, 1.8]}}}, "in_rev-vdW-DF2": {"apart": {"SiCl2N(CH3)2*": "N to 1 Si; Si to 1 Co and 1 Si; Cl to 1 Co", "N(CH3)2*": "N to 1 Co and 1 Si", "SiCl2*": "Cl to 1 Co; Si to 2 Co and 1 Si"}, "along_the_path": {"before": {"eV_against_the_top_on_the_structures_mesh": -0.85, "parting_N5–Si10_Å": 1.89, "bonded": "N to 1 Si; Si to 1 Co and 1 Si; Cl to 1 Co"}, "top": {"eV_against_the_top_on_the_structures_mesh": 0.0, "parting_N5–Si10_Å": 2.83, "bonded": "N to 1 Si; Si to 1 Co and 1 Si; Cl to 1 Co"}, "after": {"eV_against_the_top_on_the_structures_mesh": -0.43, "parting_N5–Si10_Å": 3.85, "bonded": "N to 1 Co and 1 Si; Si to 1 Co and 1 Si; Cl to 1 Co"}}, "at_the_top": {"bonds_to_the_slab_Å": {"N5–Si(s)": [1.82], "Si10–Co(s)": [2.11], "Si10–Si(s)": [2.87], "Cl11–Co(s)": [2.49]}, "own_bonds_Å": {"C1–N5": 1.46, "N5–C6": 1.47, "Si10–Cl11": 2.2, "Si10–Cl12": 2.08}, "bader_charge_e": -0.56, "bader_charges_e": {"C1": 0.32, "N5": -1.36, "C6": 0.3, "Si10": 1.47, "Cl11": -0.68, "Cl12": -0.72}, "work_function_eV": {"clean": 4.79, "with_it": 4.51}, "d_band_centre_of_the_bonded_atoms_when_clean_eV": -1.05, "largest_move_of_a_slab_atom_Å": 0.18, "wavenumbers_cm-1": "228i 46 57 86 101 134 152 160 176 199 228 236 258 283 288 374 491 539 905 1027 1072 1109 1128 1219 1383 1402 1414 1425 1431 1454 2896 2900 2949 2959 2986 3007", "structure_Å": "C1 0.00 0.00 2.57; H2 0.28 -0.54 3.50; H3 -0.59 -0.68 1.94; H4 -0.62 0.87 2.85; N5 1.20 0.43 1.86; C6 1.99 1.40 2.64; H7 2.94 1.61 2.14; H8 2.19 1.00 3.65; H9 1.44 2.35 2.75; Si10 3.11 -1.66 1.91; Cl11 1.54 -3.17 2.25; Cl12 3.64 -1.37 3.90; Si(s) 1.63 0.04 0.13; Co(s) 3.77 -1.04 0.01; Co(s) 0.71 -3.99 0.05"}}, "run_times": ["a search for a fragment's poses with the learned potential PET-MAD (108 atoms): 1,294 s on 16 vCPUs (AMD EPYC).", "a search for a step's saddles with the learned potential PET-MAD (108 atoms): 1,284 s on 16 vCPUs (AMD EPYC).", "rev-vdW-DF2 search for a saddle and its ends in our DFT code, with the learned potential PET-MAD choosing the steps (108 atoms): 761 s on 16 vCPUs (AMD EPYC).", "rev-vdW-DF2 relaxation of a slab in our DFT code (96 atoms): 26 s on 16 vCPUs (AMD EPYC).", "rev-vdW-DF2 single point on a slab in our DFT code, with a search for lower electronic states, 3 runs (96 to 108 atoms): 18 to 1,027 s each on 16 vCPUs (AMD EPYC).", "r²SCAN+rVV10 single point on a slab in our DFT code, with a search for lower electronic states, 2 runs (96 to 108 atoms): 163 to 173 s each on 16 vCPUs (AMD EPYC).", "optB88-vdW single point on a slab in our DFT code, with a search for lower electronic states, 2 runs (96 to 108 atoms): 42 to 71 s each on 16 vCPUs (AMD EPYC).", "RPBE single point on a slab in our DFT code, with a search for lower electronic states, 2 runs (96 to 108 atoms): 36 to 63 s each on 16 vCPUs (AMD EPYC).", "searches for saddles and their ends with a learned potential, and not DFT (108 atoms): 20 s on one shared H100.", "rev-vdW-DF2 force constants of an adsorbate by finite differences in our DFT code, 2 runs (108 atoms): 593 to 775 s each on 16 vCPUs (AMD EPYC)."]}